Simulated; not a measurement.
{"formula": "Zr3Au", "space_group": "Pm-3n", "property": "relaxed structure and ground state", "method": {"name": "optB88-vdW", "program": "VASP 6.6.1", "in_general": "The crystal is relaxed with density functional theory in VASP, a plane-wave PAW code, using optB88-vdW, a nonlocal van der Waals functional, with spin. DFT starts from a learned potential's guess (PET-MAD or PET-OMat) where that lies near the starting structure, and from the starting structure too where the guess goes far. A few collinear magnetic orders are tried wherever a moment survives, and the relaxation keeps the starting symmetry unless such an order lowers it. All this is at 0 K, for perfectly ordered crystals, without zero-point energy, spin–orbit coupling or a Hubbard U. VASP gives the energies, forces and stresses, and our own optimiser moves the atoms and the cell, with the stress corrected for the finite cutoff."}, "structure": {"cell": {"a": 5.506}, "sites": [["Zr", "6c", 0.25, 0, 0.5], ["Au", "2a", 0, 0, 0]], "relaxed_in": "optB88-vdW", "starting_structure": "a measured one from the Crystallography Open Database", "before_relaxation": {"space_group": "Pm-3n", "cell": {"a": 5.486}, "sites": [["Zr", "6c", 0.25, 0, 0.5], ["Au", "2a", 0, 0, 0]]}}, "values": {"volume_Å3_per_atom": 20.87, "density_g_per_cm3": 9.36, "formation_energy_eV_per_atom": -0.378, "band_gap_eV": 0.0, "magnetic_order": "none"}, "measured": ["Measured at an unlisted temperature: a = 5.486 Å (Zeitschrift für Metallkunde 53, 433, 1962; COD 1510331). The relaxed volume is 1.1% larger."], "notes_on_the_results": {"notes": ["Relaxed Zr₃Au: space group Pm-3n, 8 atoms in the primitive cell, 20.87 Å³ per atom, 9.36 g/cm³", "Neighbours: Zr has 10 Zr (2 at 2.75 and 8 at 3.37 Å) and 4 Au at 3.08 Å. Au has 12 Zr at 3.08 Å [icosahedron].", "Formation energy: −0.378 eV per atom, from hcp Zr (space group P6_3/mmc) and fcc Au (space group Fm-3m).", "Magnetism: no moments. No lower state came from starting with parallel or opposed spins.", "Band gap (optB88-vdW): none, so it is a metal. The density of states at the Fermi level, averaged over about 0.1 eV, is 1.13 per eV per atom."]}, "run_times": {"this_calculation": ["VASP, optB88-vdW single point, 6 runs (8 atoms): from 34 s (128 k-points, light settings) to 82 s (128 k-points, spin-polarised, light settings) on 16 vCPUs, summing to 6.4 min.", "VASP, optB88-vdW single point, 3 runs (16 atoms, spin-polarised, light settings): from 3.2 min to 5.2 min (both of those: 64 k-points) on 32 vCPUs (AMD EPYC), summing to 12 min.", "The learned potential PET-OMat, finite-difference Hessian to precondition DFT's relaxation (8 atoms): 6 s on 4 vCPUs (AMD EPYC).", "VASP, optB88-vdW relaxation (8 atoms, 108 k-points, 3 steps): 92 s on 16 vCPUs (AMD EPYC).", "VASP, optB88-vdW single point with band energies (8 atoms, 256 k-points, bands at 48 k-points): 86 s on 16 vCPUs (AMD EPYC).", "Together these used 8.9 vCPU-hours."]}}